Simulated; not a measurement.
{"step": "NH3* + Br* → NH2* + HBr*", "face": "γ-TiAl(110)", "about": "Part of a network of reactions for the thermal atomic layer deposition of TiAl on itself. The slab was cut from the crystal at rev-vdW-DF2's lattice (a = 2.808, c = 4.064 Å), and is 8.4 Å thick, with its lowest 57% of atoms held and Al outermost. Its indices are those of the usual four-atom cell, whose a is √2 times that one. In rev-vdW-DF2 it had the lowest surface energy, by only 1 to 3%, of 8 endings of 5 low-index faces that aren't polar, each in its smallest cell, at chemical potentials midway between those of the film's equilibria with its two neighbouring solids. In rev-vdW-DF2's tests of this slab with Cl, CO and an adatom, a finer k-mesh than the energies' moved an energy of adsorption by up to 0.02 eV (1.3%), a wider cell (where the site was the same) by 0.02 eV (1.4%), and more held layers by 0.09 eV (6.0%), where the percentages are of those energies' mean size. The film is taken to be this form of the crystal, though it may grow in another, or be amorphous. The clean slab has no moment in rev-vdW-DF2, but r²SCAN+rVV10 has a magnetic state that is 5 meV an atom lower, which isn't used.", "method": "Plane-wave PAW DFT in our DFT code. rev-vdW-DF2 made the structures and vibrations, from starts that learned potentials proposed, and r²SCAN+rVV10, optB88-vdW and RPBE are single points on those structures. optB88-vdW is close kin to rev-vdW-DF2, so their agreement shows little, and RPBE has no dispersion, so it binds large fragments too weakly. A star marks what is adsorbed. Each fragment is alone in its cell on a clean face, where a film that grows is crowded and rough. Energies are electronic, with no zero-point energy unless they say so. The slab is Al48Ti36, with its lowest 48 atoms held, in a cell of 1.37 nm² by 25 Å, with a dipole correction. Its k-mesh is 2×2 shifted for structures and 3×3 for energies, which are extrapolated from a Gaussian smearing of 0.2 eV. Each energy had a search for lower electronic states. rev-vdW-DF2's also tested for a magnet, and the other methods have spin only where it found one. Wavenumbers are with the slab held still, so by the reduced mass the stretch of a bond to one of its atoms is too low, by up to about half where that atom is much the lighter. Reactants and products are each at their lowest found, and apart, from runs that aren't among those timed here. Atoms count as bonded within 1.22 times the sum of their covalent radii plus 0.1 Å, and hollows of different stacking aren't told apart.", "search": "The learned potential PET-MAD began 18 scans and 40 guesses with the bonds half made, and refined the lowest, which it also tried at 24 other places. Another learned potential climbed from 32 copies of the lowest tops. DFT tried 3 of the lowest paths, and a lower one may exist. Moves between sites and conformers are taken to be faster than the step. One calculator jumped between all these structures, which is the likely cause of any warning on its trajectory's energy.", "known_errors": ["Against 15 barriers of small molecules on Ru, Rh, Ir and NiAl, derived from measurements (three are those of functionals that match molecular beams, one of them RPBE), the mean absolute error was 0.41 eV (46% of the mean size) in rev-vdW-DF2, 0.50 (55%) in r²SCAN+rVV10, 0.35 (39%) in optB88-vdW and 0.16 (18%) in RPBE. On average rev-vdW-DF2 put the 7 from the gas 0.56 eV (77%) too low, the 5 splittings on the surface 0.29 eV (31%) too low and the 3 recombinations 0.28 eV (22%) too high. In rev-vdW-DF2, 29 differences between them of over 0.2 eV (0.87 on average) were 58% off, and 86% had the right sign. So rev-vdW-DF2 missed our pass mark (0.2 eV and 25%, with differences under 50% off and 85% right in sign). RPBE met it. Trends between faces are barely tested. No measured case had a halogen, a precursor or a large ligand, or was on Mo or a silicide.", "A random 162 steps were searched again on PET-MAD alone, about three times as hard and from another seed. In rev-vdW-DF2 its top was over 0.1 eV lower (about 14% of a typical barrier) in 24, and that much higher in 11. Only 10 of the lower ones were converged saddles that lead to the products, and those were at most 0.5 eV lower.", "As a test of the program alone, VASP made r²SCAN+rVV10 single points on the same structures for 1099 steps of smaller fragments without spin. Its barriers differed from our DFT code's by a mean 0.004 eV (0.6% of their mean size), and by at most 0.03."], "outcome": "The top is a saddle that was converged on DFT's forces, with a negative curvature along its mode. DFT relaxations from its two sides gave the structures before and after it. Those could stop at 0.05 eV/Å, so either may be a shelf and no true minimum.", "top_above_the_reactants_eV": {"rev-vdW-DF2": 1.48, "r²SCAN+rVV10": 1.62, "optB88-vdW": 1.48, "RPBE": 1.55, "range": "0.14 eV, 9% of their mean size (0.14 eV without RPBE)"}, "reaction_energy_eV": {"rev-vdW-DF2": 1.02, "r²SCAN+rVV10": 1.13, "optB88-vdW": 1.0, "RPBE": 1.1, "range": "0.13 eV, 12% of their mean size (0.13 eV without RPBE)", "signs": "agree"}, "rates": {"about": "By transition-state theory, at kT/h over the highest in free energy of the top and the two sides, with no tunnelling, diffusion or count of equivalent paths. Where two fragments meet, a constant is per site, and is to be multiplied by both coverages. The adsorbate's atoms vibrate harmonically on a rigid slab, with imaginary modes and those under 50 cm⁻¹ raised to that, which understates the entropy of what is loosely bound.", "°C": [200, 300, 400], "forward": {"rev-vdW-DF2_zero_point_change_to_the_top_eV": -0.17, "rev-vdW-DF2_prefactor_over_the_top_at_300_°C_per_s": "8.7e+11", "log10_rate_constant_per_s": {"rev-vdW-DF2": [-2.1, 0.4, 2.1], "r²SCAN+rVV10": [-3.6, -0.9, 1.1], "optB88-vdW": [-2.1, 0.4, 2.1], "RPBE": [-2.8, -0.2, 1.6], "range": [1.5, 1.3, 1.0], "range_without_RPBE": [1.5, 1.3, 1.0]}}, "backward": {"rev-vdW-DF2_zero_point_change_to_the_top_eV": -0.01, "rev-vdW-DF2_prefactor_over_the_top_at_300_°C_per_s": "2.9e+12", "log10_rate_constant_per_s": {"rev-vdW-DF2": [7.6, 8.4, 9.0], "r²SCAN+rVV10": [7.3, 8.2, 8.8], "optB88-vdW": [7.4, 8.3, 8.9], "RPBE": [7.8, 8.6, 9.2], "range": [0.5, 0.4, 0.4], "range_without_RPBE": [0.3, 0.2, 0.2]}}}, "in_rev-vdW-DF2": {"apart": {"NH3*": "N to 1 Al", "Br*": "Br to 2 Al", "HBr*": "no bond to the slab", "NH2*": "N to 2 Al"}, "along_the_path": {"before": {"eV_against_the_top_on_the_structures_mesh": -1.67, "parting_N1–H4_Å": 1.04, "forming_H4–Br5_Å": 2.35, "bonded": "N to 1 Al; Br to 1 Al"}, "top": {"eV_against_the_top_on_the_structures_mesh": 0.0, "parting_N1–H4_Å": 1.71, "forming_H4–Br5_Å": 1.54, "bonded": "N to 2 Al"}, "after": {"eV_against_the_top_on_the_structures_mesh": -0.52, "parting_N1–H4_Å": 3.44, "forming_H4–Br5_Å": 1.48, "bonded": "N to 2 Al"}}, "at_the_top": {"bonds_to_the_slab_Å": {"N1–Al(s)": [1.95, 2.46]}, "own_bonds_Å": {"N1–H2": 1.02, "N1–H3": 1.02, "H4–Br5": 1.54}, "bader_charge_e": -0.87, "bader_charges_e": {"N1": -1.48, "H2": 0.37, "H3": 0.37, "H4": 0.24, "Br5": -0.37}, "work_function_eV": {"clean": 4.29, "with_it": 4.2}, "largest_move_of_a_slab_atom_Å": 0.1, "wavenumbers_cm-1": "329i 23 45 61 115 411 517 572 574 823 883 1406 1473 3341 3447", "structure_Å": "N1 0.00 0.00 1.69; H2 -0.83 0.27 2.22; H3 0.85 0.30 2.18; H4 0.08 -1.53 2.44; Br5 0.15 -2.97 3.00; Al(s) -0.03 -0.99 0.02; Al(s) -0.04 1.79 0.01"}}, "notes_on_the_results": {"doubts": ["The minimum just before the top, with the reactants side by side, lies 0.19 eV below them apart, so the barrier from there is that much higher."]}, "run_times": ["a search for a fragment's poses with the learned potential PET-MAD (88 atoms): 89 s on 16 vCPUs (AMD EPYC).", "a search for a step's saddles with the learned potential PET-MAD (89 atoms): 2,236 s on 16 vCPUs (Intel Xeon).", "rev-vdW-DF2 search for a saddle and its ends in our DFT code, with the learned potential PET-MAD choosing the steps, 2 runs (89 atoms): 585 to 1,087 s each on 16 vCPUs (AMD EPYC).", "rev-vdW-DF2 relaxation of a slab in our DFT code (84 atoms): 24 s on 16 vCPUs (AMD EPYC).", "rev-vdW-DF2 single point on a slab in our DFT code, with a search for lower electronic states, 3 runs (84 to 89 atoms): 22 to 260 s each on 16 vCPUs (AMD EPYC).", "r²SCAN+rVV10 single point on a slab in our DFT code, with a search for lower electronic states, 2 runs (84 to 89 atoms): 85 to 158 s each on 16 vCPUs (AMD EPYC).", "optB88-vdW single point on a slab in our DFT code, with a search for lower electronic states, 2 runs (84 to 89 atoms): 35 to 59 s each on 16 vCPUs (AMD EPYC).", "RPBE single point on a slab in our DFT code, with a search for lower electronic states, 2 runs (84 to 89 atoms): 26 to 46 s each on 16 vCPUs (AMD EPYC).", "searches for saddles and their ends with a learned potential, and not DFT (89 atoms): 37 s on one shared H100.", "rev-vdW-DF2 force constants of an adsorbate by finite differences in our DFT code (89 atoms): 394 s on 16 vCPUs (AMD EPYC)."]}